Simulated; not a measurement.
{"formula": "Y5Sn3", "space_group": "P6_3/mcm", "property": "electric field gradients and quadrupole couplings", "method": {"name": "r²SCAN", "program": "dft", "known_error": "In our tests on 74 crystals, none a known magnet or with a U, 83 quadrupole couplings lay typically 10% from the measured ones, but small ones can be far off, and in four salts with nearly degenerate d orbitals Fe's Mössbauer splittings were mostly 1.6 to 3 times too large."}, "notes": ["The gradients are for atoms at rest. Vzz is the tensor's principal value of largest size. A site's number counts its element's sites in the structure's order.", "Spin–orbit coupling is left out, which can move the gradients at and beside Sn. In our tests it moved some heavy elements' by next to nothing, and Bi's in Bi₂Se₃ by over half.", "The gradients are those of the magnetic state, whose order, uneven filling of the orbitals or slight distortion can give a site a gradient or an asymmetry that the structure's symmetry forbids. Where it makes a site's atoms differ, the largest is given."], "caution": "Some of these results are doubtful; see the notes after them.", "values": {"sites": {"Y1": {"Vzz_1e21_V_per_m2": -0.31, "asymmetry": 0.0}, "Y2": {"Vzz_1e21_V_per_m2": -4.54, "asymmetry": 0.55}, "Sn": {"Vzz_1e21_V_per_m2": 11.2, "asymmetry": 0.03, "Vzz_axis": "along c"}}}, "structure": {"cell": {"a": 8.956, "c": 6.595}, "sites": [["Y", "4d", "1/3", "2/3", 0], ["Y", "6g", 0.24, 0, 0.25], ["Sn", "6g", 0.6059, 0, 0.25]], "relaxed_in": "r²SCAN", "starting_structure": "a measured one from the Crystallography Open Database"}, "ground_state": {"method": "r²SCAN", "program": "dft", "energy_above_hull_meV_per_atom": 0, "magnetic_order": "ferromagnetic", "kind_of_order_is_decided_in_this_method": false}, "notes_on_the_results": {"notes": ["By Löwdin's projections, Sn's p orbital along the axis of Vzz holds 1.05 electrons, and the two across it 1.15 each on average. These counts move charge from anions to cations, so they compare only between sites with like neighbours, and to about 0.03 electron. In our tests an imbalance of under 0.2 electron followed the gradient poorly.", "At Y1 and Y2, a coarser mesh of k-points may change the gradient by up to a quarter, or by 0.04 × 10²¹ V/m² where it is small.", "The remaining notes are on the crystal's structure and ground state.", "The magnetic order is undecided, since the lowest states are too close to rank with confidence. DFT often gives a metal weak moments that the real one lacks, so this one's may not be real."]}, "run_times": {"this_property": ["r²SCAN single point with electric field gradients, 2 runs (16 atoms, spin-polarised): 53 s (288 k-points) and 70 s (490 k-points) on 16 vCPUs (AMD EPYC).", "r²SCAN single point (16 atoms, 288 k-points, spin-polarised): 70 s on 16 vCPUs (AMD EPYC).", "Together these used 51 vCPU-minutes."]}}